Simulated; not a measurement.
{"formula": "Sr4GaSb4", "space_group": "P4_2/nmc", "property": "Mössbauer parameters", "of": {"nucleus": "121Sb"}, "method": {"name": "r²SCAN+rVV10", "program": "dft", "known_error": "In our tests its isomer shifts missed 16 measured ones by 0.5 mm/s on average, and its quadrupole couplings missed 83 measured ones of various elements, three of them Sb's, by 10% in the median."}, "notes": ["The parameters are for atoms at rest. Velocities are for the γ ray of 37.13 keV. The coupling is eQVzz, for the ground level's tabulated quadrupole moment Q of −543 mb (Stone, IAEA, INDC(NDS)-0833, 2021).", "The isomer shift is against InSb, from the density at the nucleus by a straight line that is fitted to the measured shifts of 16 sites. In our tests that line put InSb itself at +0.47 mm/s, and not at zero. How well it ranks similar crystals hasn't been tested.", "Spin–orbit coupling is left out, which can move the gradients at and beside Sb. In our tests it moved some heavy elements' by next to nothing, and Bi's in Bi₂Se₃ by over half."], "values": {"sites": {"Sb": {"isomer_shift_mm_per_s": 0.75, "quadrupole_coupling_mm_per_s": -9.98, "Vzz_1e21_V_per_m2": 22.8, "asymmetry": 0.13, "Vzz_axis": "towards a neighbouring Ga"}}}, "structure": {"origin_choice": 2, "cell": {"a": 9.503, "c": 6.862}, "sites": [["Sr", "8g", 0.25, 0.0129, 0.5497], ["Ga", "2a", 0.75, 0.25, 0.75], ["Sb", "8g", 0.25, 0.5123, 0.0375]], "relaxed_in": "r²SCAN+rVV10", "starting_structure": "a calculated one from the Alexandria database"}, "ground_state": {"method": "r²SCAN+rVV10", "program": "dft", "energy_above_hull_meV_per_atom": 44, "magnetic_order": "none"}, "notes_on_the_results": {"notes": ["By Löwdin's projections, Sb's valence shell holds 1.48 s and 3.81 p electrons, of which the p orbital along the axis of Vzz holds 1.07 electrons, and the two across it 1.37 each on average. These counts move charge from anions to cations, so they compare only between sites with like neighbours, and to about 0.03 electron. In our tests such counts followed large changes of a gradient, but not always those of about 10%. In a few test crystals an s electron was worth about −19 mm/s of shift, and a p electron +1."]}, "run_times": {"this_property": ["r²SCAN+rVV10 single point with electric field gradients, 2 runs (18 atoms): 21 s (144 k-points) and 30 s (300 k-points) on 16 vCPUs.", "r²SCAN+rVV10 single point (18 atoms, 144 k-points): 29 s on 16 vCPUs (AMD EPYC).", "Together these used 21 vCPU-minutes."]}}